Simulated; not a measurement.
{"formula": "C18H7F5", "space_group": "C2/c", "property": "band gap", "method": {"name": "HSE06, without phonons or spin–orbit coupling, but for the values that name the coupling", "program": "dft", "known_error": ""}, "notes": ["HSE06's band edges were sought on its k-mesh, at points where the ground state's bands lie at or near their edges, and where its own levels pointed to a narrower gap. So a place that symmetry doesn't fix is usually taken from those bands, and is only rough.", "Coordinates of k are in the reciprocal axes of the conventional cell."], "values": {"band_gap_eV": 2.5, "gap_type": "indirect", "valence_top_at": "zone-boundary point k = (0, 1, 0)", "conduction_bottom_at": "near k = (0.52, 0, −0.26)", "least_direct_gap_eV": 2.54, "least_direct_gap_at": "zone-boundary point k = (0.5, 0.5, 0)", "band_gap_with_spin_orbit_eV": 2.5}, "structure": {"cell": {"a": 6.843, "b": 30.453, "c": 6.656, "beta": 102.69}, "sites": [["C", "4e", 0, 0.0022, 0.25], ["C", "4e", 0, 0.0421, 0.25], ["C", "4e", 0, 0.0881, 0.25], ["C", "4e", 0, 0.1803, 0.25], ["C", "4e", 0, 0.7856, 0.25], ["C", "4e", 0, 0.9563, 0.25], ["C", "8f", 0.111, 0.1143, 0.7864], ["C", "8f", 0.172, 0.0705, 0.8059], ["C", "8f", 0.1772, 0.1122, 0.3147], ["C", "8f", 0.178, 0.1576, 0.3144], ["C", "8f", 0.1878, 0.1949, 0.8155], ["C", "8f", 0.2368, 0.1505, 0.8308], ["H", "4e", 0, 0.7499, 0.25], ["H", "8f", 0.1055, 0.3571, 0.1144], ["H", "8f", 0.176, 0.441, 0.1427], ["H", "8f", 0.1873, 0.2825, 0.1403], ["F", "4e", 0, 0.224, 0.25], ["F", "8f", 0.1492, 0.4087, 0.6232], ["F", "8f", 0.1513, 0.3201, 0.6254]], "relaxed_in": "r²SCAN+rVV10", "starting_structure": "a measured one from the Crystallography Open Database"}, "ground_state": {"method": "r²SCAN+rVV10", "program": "dft", "energy_above_hull_meV_per_atom": 405, "band_gap_eV": 1.98, "magnetic_order": "none"}, "notes_on_the_results": {"notes": ["Spin–orbit coupling doesn't change the gap in r²SCAN on this structure, and so is taken not to change HSE06's.", "The remaining notes are on the crystal's structure and ground state.", "Its volume ends 5% smaller than in the measured structure from which it began. The calculation leaves out thermal and zero-point expansion."]}, "run_times": {"this_property": ["HSE06 single point with band energies (60 atoms, 15 k-points, bands at 7 k-points): 46 s on 32 vCPUs (Intel Xeon).", "r²SCAN single point, 2 runs (60 atoms): 13 s (15 k-points) and 20 s (60 k-points) on 16 vCPUs (Intel Xeon).", "r²SCAN single point with band energies, 2 runs (60 atoms, 15 k-points): 13 s (bands at 33 k-points) and 30 s (bands at 48 k-points) on 16 vCPUs.", "r²SCAN+SOC single point with band energies (60 atoms, 15 k-points, with a search for the band edges over many further k-points): 26 s on 16 vCPUs (Intel Xeon).", "Together these used 52 vCPU-minutes.", "Of these, the runs added for a study of the band edges with spin–orbit coupling (methods run: r²SCAN, r²SCAN+SOC) used 27 vCPU-minutes.", "A calculation may also rest on runs that weren't added for it."]}}